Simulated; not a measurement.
{"formula": "CrSnTe3", "space_group": "P2_1/m", "property": "electric field gradients and quadrupole couplings", "method": {"name": "r²SCAN+rVV10", "program": "dft", "known_error": "In our tests on 74 crystals, none a known magnet or with a U, 83 quadrupole couplings lay typically 10% from the measured ones, but small ones can be far off, and in four salts with nearly degenerate d orbitals Fe's Mössbauer splittings were mostly 1.6 to 3 times too large."}, "notes": ["The gradients are for atoms at rest. Vzz is the tensor's principal value of largest size. A coupling is the size of eQVzz/h, for the isotope's tabulated quadrupole moment Q (Stone, IAEA, INDC(NDS)-0833, 2021). A site's number counts its element's sites in the structure's order.", "Spin–orbit coupling is left out, which can move the gradients at and beside Sn and Te. In our tests it moved some heavy elements' by next to nothing, and Bi's in Bi₂Se₃ by over half.", "The gradients are those of the magnetic state, whose order, uneven filling of the orbitals or slight distortion can give a site a gradient or an asymmetry that the structure's symmetry forbids. Where it makes a site's atoms differ, the largest is given. An NQR line leaves out the hyperfine field of that order, which would split it.", "The remaining notes are on the crystal's structure and ground state.", "r²SCAN+rVV10 can give a metal moments that are too large, or that the real one lacks, and can choose the wrong order."], "caution": "Some of these results are doubtful; see the notes after them.", "values": {"sites": {"Cr": {"Vzz_1e21_V_per_m2": 0.87, "asymmetry": 0.51, "Vzz_axis": "at 59° to its shortest bond (to Te)", "isotope": "53Cr", "quadrupole_coupling_size_MHz": 3.17, "highest_NQR_line_MHz": 1.65}, "Sn": {"Vzz_1e21_V_per_m2": -2.04, "asymmetry": 0.87}, "Te1": {"Vzz_1e21_V_per_m2": 23.3, "asymmetry": 0.17}, "Te2": {"Vzz_1e21_V_per_m2": -21.1, "asymmetry": 0.38}, "Te3": {"Vzz_1e21_V_per_m2": 13.0, "asymmetry": 0.39}}}, "structure": {"cell": {"a": 7.201, "b": 4.07, "c": 9.908, "beta": 90.14}, "sites": [["Cr", "2e", 0.0761, 0.25, 0.3258], ["Sn", "2e", 0.4242, 0.25, 0.6982], ["Te", "2e", 0.067, 0.25, 0.8278], ["Te", "2e", 0.3777, 0.25, 0.1554], ["Te", "2e", 0.7842, 0.25, 0.5098]], "relaxed_in": "r²SCAN+rVV10", "starting_structure": "a calculated one from the Alexandria database"}, "ground_state": {"method": "r²SCAN+rVV10", "program": "dft", "energy_above_hull_meV_per_atom": 24, "magnetic_order": "ferromagnetic", "kind_of_order_is_decided_in_this_method": false}, "notes_on_the_results": {"notes": ["By Löwdin's projections, Cr's d orbitals hold 4.85 electrons, and dxy + dx²−y² − (dxz + dyz)/2 − dz² is +0.02, with z along the axis of Vzz. These counts move charge from anions to cations, so they compare only between sites with like neighbours, and to about 0.03 electron. A positive imbalance makes Vzz more positive, but uneven p orbitals, which aren't counted, often outweigh it.", "At Sn, Te1, Te2 and Te3, a coarser mesh of k-points may change the gradient by up to a quarter, or by 0.04 × 10²¹ V/m² where it is small.", "Where the asymmetry is near 1, Vzz's sign and axis say little.", "The remaining notes are on the crystal's structure and ground state.", "The magnetic order is undecided, since the lowest states are too close to rank with confidence."]}, "run_times": {"this_property": ["r²SCAN+rVV10 single point with electric field gradients, 2 runs (10 atoms, spin-polarised): 83 s (660 k-points) and 3.0 min (1,344 k-points) on 16 vCPUs (AMD EPYC).", "r²SCAN+rVV10 single point (10 atoms, 288 k-points, spin-polarised): 68 s on 16 vCPUs (AMD EPYC).", "Together these used 88 vCPU-minutes."]}}